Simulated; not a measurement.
{"formula": "K7O2Cl3", "space_group": "I4/mmm", "property": "orbital make-up of the electronic states", "method": {"name": "r²SCAN+rVV10, with Löwdin's projections of the states", "program": "our DFT code", "known_error": "In our tests on 61 crystals, our DFT code and VASP agreed within 0.05 eV on a centre and 1 point on a share nine times in ten, but another choice of orbitals often changes a share by 10 to 60% of itself, and typically moves a centre by 0.1 eV, or by 0.3 for an early metal's d and 0.7 for a metal's p."}, "notes": ["Our DFT code projects the states on free atoms' orbitals, made orthogonal by Löwdin's method, and our own script averages over energy, so counts and shares are approximate.", "A shell's centre is the mean energy of the middle 80% of its filled states, over all its element's atoms, and its marks are the means around their 10% and 90% points. Its count includes its share of the bonds, so a formally empty shell has one too.", "What a shell has below the lowest energy that is counted, as in the 2s bands of N, O and F, is left out, so its count can be short.", "Energies are from the valence-band top, and states are counted down to −12 eV, or −17 for K 3p. A shell may have gaps between its marks, so its centre is a mean and needn't be a level. Weight in a distant band can pull a mark far out, and the centre too.", "The shares of the highest filled and the lowest empty state are means over any states that are degenerate with them. Those within 0.3 eV can differ, since a flatter band nearby can outweigh that state.", "The remaining notes are on the crystal's structure and ground state.", "The gap in r²SCAN+rVV10 is typically 20 to 30% too narrow, by our tests."], "caution": "Some of these results are doubtful; see the notes after them.", "structure": {"cell": {"a": 5.069, "c": 25.783}, "sites": [["K", "2a", 0, 0, 0], ["K", "4e", 0, 0, 0.1964], ["K", "8g", 0, 0.5, 0.0969], ["O", "4e", 0, 0, 0.0999], ["Cl", "2b", 0, 0, 0.5], ["Cl", "4e", 0, 0, 0.3176]], "relaxed_in": "r²SCAN+rVV10", "starting_structure": "a calculated one from the Alexandria database"}, "values": {"filled_shells": {"K 3p": {"electrons_per_atom": 6.0, "centre_eV": -14.12, "lower_mark_eV": -14.8, "upper_mark_eV": -13.4}, "O 2p": {"electrons_per_atom": 5.4, "centre_eV": -0.56, "lower_mark_eV": -0.9, "upper_mark_eV": -0.2}, "Cl 3p": {"electrons_per_atom": 5.8, "centre_eV": -4.34, "lower_mark_eV": -4.5, "upper_mark_eV": -4.2}}, "shares_within_0.3_eV_of_the_valence_band_top_percent": {"O 2p": 92, "the rest": 7}, "shares_within_0.3_eV_of_the_conduction_band_bottom_percent": {"O 2p": 2, "Cl 3p": 2, "the rest": 96}, "shares_of_the_highest_filled_state_percent": {"O 2p": 94, "the rest": 6}, "shares_of_the_lowest_empty_state_percent": {"the rest": 99}}, "ground_state": {"method": "r²SCAN+rVV10", "program": "our DFT code", "energy_above_hull_meV_per_atom": 36, "magnetic_order": "none"}, "notes_on_the_results": {"notes": ["The highest energy at which K 3p holds most of the states is −12.79 eV, and the next band begins 8.15 eV above that.", "The rest of the states lies in shells that aren't named, such as most elements' outer s, or in no orbital, as between the atoms. At the conduction-band bottom it is so large that the named shells are a poor description. Most metals' empty p shells aren't projected on, so their neighbours' counts and shares take in part of that weight."]}, "run_times": {"this_property": ["Our DFT code, r²SCAN+rVV10 single point with density of states (12 atoms, 5×5×5 k-mesh, 11×11×11 k-mesh for the density of states): 29 s on 16 vCPUs (Intel Xeon)."]}}